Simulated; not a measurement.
{"title": "XeF₂ breaking its Xe–F bond, on bare Ge(111), with adatoms and rest atoms (2×2)", "sort": "an etchant's dissociation", "process": "chemical etching, by neutral molecules or atoms in a vacuum, with no ions, light or solvent", "equation": "the surface + XeF₂(g) → 2 F (each on 1 Ge) + Xe (near the surface, with no covalent bond to it)", "notation": "A star marks an atom that is bound to the rest of the solid, a dot a dangling bond, and (g) one molecule or atom in the gas.", "surface": "bare Ge(111), with adatoms and rest atoms (2×2).", "molecules": ["XeF₂, xenon difluoride"], "series": [{"series": "A molecule breaks one of its bonds on a bare surface (the surface: bare Ge(111), with adatoms and rest atoms (2×2))", "what_changes": "the etchant", "here": "XeF₂"}, {"series": "A molecule breaks one of its bonds on a bare surface (the etchant: XeF₂)", "what_changes": "the surface and its site", "here": "bare Ge(111), with adatoms and rest atoms (2×2)"}], "method": {"slab": "The slab was cut from the bulk crystal, with 3 bilayers, adatoms on T4 sites and an H-capped back. The lowest bilayer and its H are held. For this record DFT relaxed all but the 36 held atoms of the slab's 87 (Ge₇₅H₁₂), in a periodic cell of 13.86 by 13.86 Å at 120° (1.66 nm²) that is 30 Å high. The cell's sides and the held atoms' places were set beforehand, with our DFT code, another plane-wave PAW code.", "dft": "Plane-wave PAW DFT in VASP 6.6.1, with a cutoff of 500 eV, a 2×2 mesh of k-points shifted from Γ by 0.5 and 0.5 of a step, Gaussian smearing of 0.01 eV and a dipole correction. Each gas is one molecule in a box, at the same cutoff. The PAW datasets are VASP's F_GW_new, Ge_GW, Ge_d, H_GW and Xe_GW, whose projectors are applied in real space on slabs. Of an element's two, the one with the d shell as valence is for its atoms in the bonds that the search named, those that leave, those bound to N, O or F before the step, and a gas's. Structures were converged on r²SCAN+rVV10's own forces, to 0.045 eV/Å unless a doubt says otherwise, by our optimiser, in which a learned potential only chooses the next point. Each energy is then a single point from a fresh start, with its total moment held at a whole number. Where a closed shell on a slab had orbitals that polarise easily, or a narrow gap, a start with opposed moments was tried too, and a triplet if that won, if the gap was narrow or, in r²SCAN+rVV10, if one atom had filled and empty levels close together. A molecule with a small gap was tried at other total moments. Other methods began from r²SCAN+rVV10's moments, and on a slab kept an open shell's total. The lowest state is given, and that search can miss a lower one. The values in HSE06-D3(BJ), rev-vdW-DF2 and RPBE are such single points on r²SCAN+rVV10's structures, and not those methods' own minima or saddles. RPBE has no dispersion term, so can put a state that dispersion binds, as it does a large adsorbed molecule, far too high. Short launches in RPBE start each run, seed its spins, and print the charges of r²SCAN+rVV10's orbitals, which they then hold still. Their energies and forces, of which VASP can warn, aren't used. HSE06's exact exchange is on VASP's coarser grid (PRECFOCK = Fast), which by an estimate puts about 1% of such cases off by 0.02 to 0.05 eV, or over 10% of a small value.", "search": "Paths were searched with the potential PET-MAD (PET-MAD-S 1.6, learned from r²SCAN without spin), with D3(BJ) added. From 2 choices of reacting atoms it relaxed 80 poses with the bonds half made, tried to climb from 9 of them to saddles, and drove the bonds from 10 other starts, and found 10 paths, repeats included. One of the lowest paths was then tried in DFT. A lower path, or another reaction altogether, may exist. Any barrier between the gas and the path's start wasn't searched for in DFT. Beside those counts, a second search from 27 new starts, with another learned potential, offered DFT no further path. The lowest product was sought from poses of the whole gas, and then by 174 relaxations in another learned potential, with the fragments set down at random sites or as in like cases' products. DFT relaxed 5 of the forms that those searches gave. The times that are listed leave out those searches' runs on the potentials.", "zero_point_terms": "They are harmonic, from the vibrations of 7 atoms at and around the reacting bonds, with all the others held. DFT's are from central differences of 0.03 Å, which soften the turning of an X–H, so that a free H₂'s or HF's reads up to about 200i cm⁻¹. "}, "known_errors": ["This sort of step hasn't been checked against measurements. Where 17 saddles from the same search were set against experiments, mostly for small molecules on silicon and metals, r²SCAN+rVV10's energy from the gas was off by 0.38 eV on average (70% of their mean size), and too low in 16. These checks, and any counts of repeated searches, are from calculations in our DFT code, another code. The quickest 26 of 28 steps that were searched afresh in both codes had the same sort of outcome, though in one a search found only a part of the path. Their r²SCAN+rVV10 barriers and other energies differed by a mean 0.018 eV (under 2%), and by at most 0.05 eV but for two reaction energies (0.13 and 0.28 eV), whose searches probably found different products. The other 2 weren't compared.", "In a random 44 steps with a whole barrier, a harder search from another seed moved that by a mean 0.04 eV (3%), and lowered no highest saddle by over 0.05 eV, but in two it found only a barrier 0.3 or 0.5 eV (5 or 48%) higher. Of eight with a partial or stray path, it lowered one by 1.05 eV (75% of those barriers' mean). Of 11 with no barrier, it gave a saddle in one. ", "Energies are electronic ones, extrapolated to no smearing, with no zero-point, thermal or entropy terms and no spin–orbit coupling. They hold for this slab and coverage, and the slab's size wasn't varied for this case."], "doubts": ["Some of these results are doubtful; see the notes after them."], "reacting_bonds": {"mechanism_searched": "One Xe–F bond parts. The halves were drawn towards open atoms of the surface, but are free to end anywhere, or to part further.", "site_and_mechanism": "with only F drawn to Ge", "bonds_to_break": ["F89–Xe88"], "pairs_that_the_search_drew_together": ["Ge63–F89"]}, "outcome": "No saddle was found, and the barrier is unknown. It's probably small, as the path reached the product from a minimum with no clear hump. The lowest product found with no other bond of the gas parted is F (on 1 Ge) + XeF (on 1 Ge), with the surface's Ge54–Ge74 parted.", "values": [{"quantity": "barrier", "definition": "No saddle was found, in r²SCAN+rVV10. The other methods didn't test that.", "eV": null}, {"quantity": "adsorption energy", "definition": "The energy of the path's start less that of the reactants apart. It's negative where the gas binds, before it reacts. Only places near the reacting sites were searched.", "eV": {"r²SCAN+rVV10": -0.37, "HSE06-D3(BJ)": -0.39, "rev-vdW-DF2": -0.37, "RPBE": 0.16}, "agreement": "The slab's 3 methods with dispersion agree on the sign, and span 0.02 eV, or 5% of r²SCAN+rVV10's value. RPBE, without dispersion, has the opposite sign to r²SCAN+rVV10.", "zero_point_term_to_add_eV": {"r²SCAN+rVV10": 0.0}}, {"quantity": "reaction energy", "definition": "The energy of the path's end less that of the reactants apart. It's negative where the step releases energy. The product is the minimum in which this path ends, and may not be the lowest.", "eV": {"r²SCAN+rVV10": -5.22, "HSE06-D3(BJ)": -5.42, "rev-vdW-DF2": -4.7, "RPBE": -4.4}, "agreement": "The slab's 3 methods with dispersion agree on the sign, and span 0.72 eV, or 14% of r²SCAN+rVV10's value. RPBE, without dispersion, has the same sign as r²SCAN+rVV10.", "zero_point_term_to_add_eV": {"r²SCAN+rVV10": 0.01}}, {"quantity": "reaction energy to the lowest product found, with no further reaction", "definition": "The energy of the same bond's splitting, to the lowest product of a separate search over sites and conformers, which a learned potential proposed and DFT relaxed. No path to that product was calculated. This case's series take this value. In it Xe88 is bonded to F90 and Ge63; F89 is bonded to Ge65. The path's own product is lower, but has reacted further.", "eV": {"r²SCAN+rVV10": -2.92, "HSE06-D3(BJ)": -3.0, "rev-vdW-DF2": -2.51, "RPBE": -2.16}, "agreement": "The slab's 3 methods with dispersion agree on the sign, and span 0.49 eV, or 17% of r²SCAN+rVV10's value. RPBE, without dispersion, has the same sign as r²SCAN+rVV10."}], "states": {"about": "All of these are r²SCAN+rVV10's, unless a key names another method. An atom's number is its place in the cell, and a bonded neighbour is any atom within about 1.3 times the sum of the covalent radii, which at a saddle can be a mere contact. Energies count from the surface before the step, with any arriving gas far away. A slab's gap and edges are those of the whole thin slab at its k-points, surface states and underside included, so they aren't the material's own. Those points omit Γ, so they can overstate even the slab's gap, and serve only to compare states. Where a molecule has no bound empty level, its LUMO is a state of its box. The dipole is the whole cell's, and is positive where its positive end is on top. Bader's charges are left out where their basins were doubtful, and on a slab with covalent bonds between like atoms, where their signs can mislead. Hirshfeld's are on another scale, and are usually several times smaller. ", "in_order": [{"state": "the surface before the step", "is": "a minimum", "bonded_neighbours_Å": {"Ge63": "Ge59 2.48, Ge50 2.48, Ge51 2.48"}, "hirshfeld_charges_e": {"Ge63": -0.06}, "gap_eV": {"r²SCAN+rVV10": 0.59, "HSE06-D3(BJ)": 0.86}, "band_edges_from_the_vacuum_eV": {"r²SCAN+rVV10": {"highest_filled": -4.79, "lowest_empty": -4.2}, "HSE06-D3(BJ)": {"highest_filled": -4.88, "lowest_empty": -4.01}}, "dipole_e_Å": -0.23}, {"state": "the arriving gas", "is": "a molecule of XeF₂", "lengths_Å": {"F89–Xe88": 2.0}, "bonded_neighbours_Å": {"Xe88": "F90 2.00, F89 2.00", "F89": "Xe88 2.00"}, "hirshfeld_charges_e": {"Xe88": 0.55, "F89": -0.28}, "homo_lumo_gap_eV": {"r²SCAN+rVV10": 4.63, "HSE06-D3(BJ)": 5.95}}, {"state": "the path's start", "is": "a minimum", "energy_eV": -0.37, "lengths_Å": {"F89–Xe88": 2.02, "Ge63–F89": 3.71}, "bonded_neighbours_Å": {"Ge63": "Ge51 2.48, Ge59 2.48, Ge50 2.48", "Xe88": "F90 2.02, F89 2.02", "F89": "Xe88 2.02"}, "hirshfeld_charges_e": {"Ge63": -0.07, "Xe88": 0.56, "F89": -0.25}, "gap_eV": {"r²SCAN+rVV10": 0.59, "HSE06-D3(BJ)": 0.87}, "dipole_e_Å": -0.21}, {"state": "the path's end", "is": "a minimum", "energy_eV": -5.22, "lengths_Å": {"F89–Xe88": 4.37, "Ge63–F89": 5.85}, "bonded_neighbours_Å": {"Ge63": "Ge59 2.42, Ge51 2.42, Ge50 2.42", "Xe88": "none", "F89": "Ge75 1.77"}, "hirshfeld_charges_e": {"Ge63": 0.08, "Xe88": 0.18, "F89": -0.27}, "gap_eV": {"r²SCAN+rVV10": 0.39, "HSE06-D3(BJ)": 0.68}, "dipole_e_Å": -0.63, "other_bonds_since_the_reactants": "Ge73–F90 and Ge75–F89 formed, and Xe88–F90 parted"}]}, "structures": {"about": "Positions in Å of the reacting groups and the atoms that hold them, with the vacuum along +z. The minima and saddles are r²SCAN+rVV10's. The slab is periodic in its plane, so two bonded atoms may be printed a cell apart.", "the path's start": "Ge50 2.15 4.01 14.24; Ge51 -1.07 5.87 14.25; Ge59 -1.08 2.15 14.21; Ge63 -0.01 3.99 15.48; Ge73 2.30 0.01 16.21; Ge75 -4.59 4.00 16.23; Xe88 -1.67 1.25 18.03; F89 -2.40 3.13 18.18; F90 -0.99 -0.65 17.90", "the path's end": "Ge50 2.41 3.98 14.21; Ge51 -1.22 6.08 14.21; Ge59 -1.20 1.92 14.21; Ge63 0.00 4.00 14.46; Ge73 2.33 -0.01 16.47; Ge75 -4.63 4.01 16.45; Xe88 -0.14 3.73 17.76; F89 -4.48 4.02 18.22; F90 2.26 0.10 18.23"}, "notes_on_the_results": {"doubts": ["The (2×2) pattern is a model of the real face's larger c(2×8) reconstruction."]}, "run_times": ["search for the step's paths with the learned potential PET-MAD and D3(BJ) (90 atoms): 692 s on 16 vCPUs (AMD EPYC).", "starts for a second search with the learned potential PET-MAD and D3(BJ) (90 atoms): 371 s on 8 vCPUs (AMD EPYC).", "searches for saddles and their ends with a learned potential, and not DFT (90 atoms): 102 s on one shared H100.", "r²SCAN+rVV10 relaxation in VASP, with the learned potential PET-MAD choosing the steps, 6 runs (87 to 90 atoms): 462 to 3,410 s each on 32 vCPUs (AMD EPYC, Intel Xeon).", "r²SCAN+rVV10 single point in VASP, after a rough start in RPBE, 8 runs (87 to 90 atoms): 2,100 to 5,554 s each on 32 vCPUs (AMD EPYC, Intel Xeon).", "r²SCAN+rVV10 relaxation of a molecule in VASP, with the learned potential PET-MAD choosing the steps (3 atoms): 250 s on 8 vCPUs (AMD EPYC).", "r²SCAN+rVV10 single point of a molecule in VASP, after a rough start in RPBE (3 atoms): 128 s on 8 vCPUs (AMD EPYC).", "r²SCAN+rVV10 search for saddles and their ends in VASP, with the learned potential PET-MAD choosing the steps (90 atoms): 43,421 s on 32 vCPUs (AMD EPYC).", "rev-vdW-DF2 single point in VASP, after a rough start in RPBE, 4 runs (87 to 90 atoms): 803 to 2,556 s each on 32 vCPUs (AMD EPYC, Intel Xeon).", "RPBE single point in VASP, after a rough start in RPBE, 4 runs (87 to 90 atoms): 646 to 1,720 s each on 32 vCPUs (AMD EPYC, Intel Xeon).", "HSE06-D3(BJ) single point in VASP, after a rough start in RPBE, 4 runs (87 to 90 atoms): 1,138 to 9,377 s each on 32 vCPUs (AMD EPYC, Intel Xeon).", "rev-vdW-DF2 single point of a molecule in VASP, after a rough start in RPBE (3 atoms): 49 s on 8 vCPUs (AMD EPYC).", "RPBE single point of a molecule in VASP, after a rough start in RPBE (3 atoms): 28 s on 8 vCPUs (AMD EPYC).", "HSE06-D3(BJ) single point of a molecule in VASP, after a rough start in RPBE (3 atoms): 43 s on 8 vCPUs (AMD EPYC).", "r²SCAN+rVV10 force constants by finite differences in VASP, 3 runs (87 to 90 atoms): 4,738 to 10,018 s each on 32 vCPUs (AMD EPYC, Intel Xeon).", "r²SCAN+rVV10 force constants by finite differences in VASP (3 atoms): 507 s on 8 vCPUs (AMD EPYC)."]}